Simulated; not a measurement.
{"formula": "Tm2Te5O13", "space_group": "P-1", "property": "relaxed structure and formation energy", "method": {"name": "r²SCAN+rVV10", "program": "our DFT code", "known_error": "On layered crystals in our tests, it missed measured formation enthalpies by 0.08 eV per atom and volumes by 1.9% on average. Its competing phases and elements may have used any of our builds. Put on one zero, their energies agreed within 0.13 meV per atom in nine of ten, but about one magnetic run in fifty ended in another state."}, "notes": ["A learned potential took the relaxation's first steps, and DFT finished it. No distortion of lower symmetry was looked for, except any that an order of spins or orbitals brings, so the crystal may be unstable against one.", "The values with spin–orbit coupling rest on a further run, with no atom moved. All the others leave it out. In our tests on six compounds, our DFT code and VASP differed by 0.01 eV per atom on average in the coupling's effect on the formation energy.", "The hull is built from a list of measured and predicted phases of these elements, in the same method. Most of those were relaxed by a learned potential and then loosely by DFT, which in a few left the potential's cell as it was.", "A label such as Tm1 counts that element's sites, in the structure's order.", "Our list of phases has no other structure of this formula, so none was compared.", "Tm is calculated as trivalent, with its 4f electrons held in the core, so their moment and levels are left out. Its PAW file is pslibrary's, regenerated with an added f projector that was set by agreement with VASP.", "Holding 4f in the core leaves false steps in formation energy from one lanthanide to the next. In our tests against measurement, and relative to La₂O₃, the sesquioxides in plain r²SCAN are bound too weakly by 0.4 eV for each Pr, 0.25 for Nd and 0.1 for Sm, and too strongly by up to 0.1 for Tb to Er and 0.2 for Tm. Gd's and Lu's, with 4f in the valence, are 0.15 and 0.2 too weak on that scale. The steps are smaller in alloys. The energy above the hull mostly cancels these steps. A frozen 4f shell overstates the lanthanides' contraction. In our r²SCAN tests against measured cells, insulators' volumes were typically 2% too large with Pr or Nd and 1 to 2% too small with Dy to Tm, against 0.5% too large with Y, La or Lu. Tm's empty 4f level may really lie below the conduction band, and narrow the gap.", "The gap in r²SCAN+rVV10 is usually too narrow, unless a real 4f level lies inside it.", "Its values with spin–orbit coupling are our DFT code's without it, plus the changes that VASP finds in r²SCAN, since our DFT code can't add it with our PAW files that hold 4f electrons in the core."], "structure": {"cell": {"a": 6.841, "b": 8.54, "c": 10.423, "alpha": 88.52, "beta": 86.6, "gamma": 74.87}, "sites": [["Tm", "2i", 0.0011, 0.2631, 0.2625], ["Tm", "2i", 0.4484, 0.4698, 0.3195], ["Te", "2i", 0.1272, 0.3481, 0.6048], ["Te", "2i", 0.1579, 0.8053, 0.1358], ["Te", "2i", 0.2724, 0.3962, 0.981], ["Te", "2i", 0.2915, 0.8803, 0.4704], ["Te", "2i", 0.4357, 0.9051, 0.8029], ["O", "2i", 0.0421, 0.3511, 0.065], ["O", "2i", 0.0579, 0.82, 0.5354], ["O", "2i", 0.0638, 0.2682, 0.7803], ["O", "2i", 0.0649, 0.0179, 0.1939], ["O", "2i", 0.1261, 0.4915, 0.3962], ["O", "2i", 0.2347, 0.4993, 0.6841], ["O", "2i", 0.3119, 0.7351, 0.7901], ["O", "2i", 0.3288, 0.2259, 0.2783], ["O", "2i", 0.3357, 0.7379, 0.2692], ["O", "2i", 0.337, 0.5132, 0.1156], ["O", "2i", 0.3442, 0.9851, 0.6232], ["O", "2i", 0.4592, 0.1919, 0.0172], ["O", "2i", 0.4675, 0.6715, 0.4984]], "relaxed_in": "r²SCAN+rVV10", "before_relaxation": {"source": "a measured one from the Crystallography Open Database", "space_group": "P-1", "cell": {"a": 6.904, "b": 8.608, "c": 10.535, "alpha": 88.82, "beta": 86.75, "gamma": 74.93}, "sites": [["Tm", "2i", 0.0013, 0.2615, 0.2605], ["Tm", "2i", 0.4472, 0.4727, 0.3204], ["Te", "2i", 0.1224, 0.3485, 0.6102], ["Te", "2i", 0.1576, 0.8052, 0.1367], ["Te", "2i", 0.276, 0.3922, 0.9848], ["Te", "2i", 0.2908, 0.8796, 0.4751], ["Te", "2i", 0.4371, 0.9045, 0.8017], ["O", "2i", 0.0464, 0.349, 0.0651], ["O", "2i", 0.0587, 0.8224, 0.5382], ["O", "2i", 0.0639, 0.2653, 0.7801], ["O", "2i", 0.0647, 0.018, 0.1872], ["O", "2i", 0.1248, 0.4924, 0.3932], ["O", "2i", 0.2342, 0.496, 0.6867], ["O", "2i", 0.313, 0.7375, 0.7875], ["O", "2i", 0.3291, 0.2228, 0.2783], ["O", "2i", 0.3335, 0.7411, 0.2676], ["O", "2i", 0.3389, 0.5102, 0.117], ["O", "2i", 0.3464, 0.9855, 0.6231], ["O", "2i", 0.4627, 0.1915, 0.0185], ["O", "2i", 0.4652, 0.6719, 0.4988]]}}, "values": {"formation_energy_eV_per_atom": -1.942, "energy_above_hull_meV_per_atom": 3, "band_gap_eV": 3.34, "gap_is_direct": false, "least_direct_gap_eV": 3.51, "density_g_per_cm3": 6.7, "volume_Å3_per_atom": 14.67, "magnetic_order_without_4f_moments": "none", "formation_energy_with_spin_orbit_eV_per_atom": -1.928, "band_gap_with_spin_orbit_eV": 3.31, "least_direct_gap_with_spin_orbit_eV": 3.46, "dimensions_of_bonding": 2, "is_polar": false, "nearest_neighbours_Å": {"Te–O": 1.86, "Tm–O": 2.16}, "neighbours": {"Tm1": "7 O (6 at 2.16 to 2.30 and 1 at 2.76 Å) [distorted TmO₇ pentagonal bipyramid]", "Tm2": "8 O at 2.25 to 2.60 Å", "Te1 and Te2": "4 O (3 at 1.86 to 2.00 and 1 at 2.47 to 2.48 Å) [TeO₃ trigonal pyramid]", "Te3": "3 O (2 at 1.88 and 1 at 1.92 Å) [TeO₃ trigonal pyramid]", "Te4": "4 O (3 at 1.89 to 1.94 and 1 at 2.41 Å) [TeO₃ trigonal pyramid]", "Te5": "4 O (2 at 1.87, 1 at 2.05 and 1 at 2.12 Å)", "O1, O2 and O4": "1 Te at 1.86 to 1.89 Å and 1 Tm at 2.16 to 2.25 Å", "O3, O11 and O12": "2 Te at 1.92 to 2.12 Å (129 to 136° apart)", "O5": "2 Te at 1.91 and 2.47 Å and 2 Tm at 2.26 and 2.76 Å", "O6 and O7": "1 Te at 1.87 Å and 2 Tm at 2.24 to 2.33 Å", "O8 and O13": "1 Te at 1.87 to 1.90 Å and 2 Tm (1 at 2.20 to 2.25 and 1 at 2.48 to 2.60 Å)", "O9 and O10": "2 Te (1 at 1.88 and 1 at 2.41 to 2.48 Å) and 1 Tm at 2.27 to 2.29 Å"}, "shortest_distances_of_other_pairs_Å": {"Tm–Tm": 3.75}, "lowest_mixture_of_other_formulas": [{"formula": "Tm2Te4O11", "space_group": "C2/c", "share_of_atoms": 0.85, "formation_energy_eV_per_atom": -2.09, "structure_is_from": "the Materials Project"}, {"formula": "TeO2", "space_group": "P4_32_12", "share_of_atoms": 0.15, "formation_energy_eV_per_atom": -1.121, "structure_is_from": "the Materials Project"}], "energy_above_that_mixture_meV_per_atom": 3}, "measured": ["Measured at an unlisted temperature: a = 6.904 Å, b = 8.608 Å, c = 10.535 Å, α = 88.82°, β = 86.75° and γ = 74.93° (Zeitschrift für Naturforschung B 60, 720, 2005; COD 7222557). The relaxed volume is 2.8% smaller. In the measured cell, the relaxed fractional coordinates put every atom within 0.08 Å of its measured place.", "Measured: volume 15.09 Å³/atom (diffraction)."], "notes_on_the_results": {"notes": ["Through its 7 O, Tm1 shares edges with 2 Tm and 1 Te, and corners with 6 Te. Through its 8 O, Tm2 shares edges with 3 Tm and 3 Te, and corners with 5 Te. Through its 3 to 4 O, each Te shares edges with 0 to 1 Tm and 0 to 1 Te, and corners with 1 to 4 Tm and 1 to 3 Te (Te–O–Te 118 to 136°).", "The strongest bonds, judged by their lengths, form layers, and the shortest contact between those is Te–O at 2.68 Å.", "The formation energy is relative to hcp Tm (taken without spin, though weak 5d moments would lower that metal by about 25 meV per atom in r²SCAN with 4f frozen), trigonal Te and O₂ molecules.", "The relaxed crystal is itself among the listed phases, one from the Materials Project, and the Materials Project or the COD lists a sample in its space group.", "No moments survive from a start with parallel spins.", "The band gap is indirect, from the zone-boundary point k = (0.5, 0, 0) to the zone-boundary point k = (0, 0.5, 0.5). The least direct gap lies at a point near k = (0.48, 0.07, −0.07). Here k is in the reciprocal axes of the conventional cell.", "In VASP's r²SCAN, the gap with spin–orbit coupling is 3.33 eV, against 3.36 eV without it."]}, "run_times": {"relaxation_and_ground_state": ["The learned potential PET-OMat, first guess at the structure, which DFT may not use (40 atoms): 14 s on 4 vCPUs (AMD EPYC).", "Our DFT code, r²SCAN+rVV10 single point (40 atoms, 18 k-points, spin-polarised): 93 s on 4 vCPUs (Intel Xeon Platinum 8259CL).", "Our DFT code, r²SCAN+rVV10 relaxation, 2 runs (40 atoms): 23 s (72 k-points, 2 steps) and 40 s (18 k-points, 11 steps) on 16 vCPUs.", "Our DFT code, r²SCAN+rVV10 single point with band energies (40 atoms, 18 k-points, bands at 74 k-points): 37 s on 16 vCPUs (AMD EPYC).", "Our DFT code, r²SCAN+rVV10 single point with band energies, 2 runs (40 atoms, 18 k-points): 78 s (bands at 15 k-points) and 3.0 min (bands at 44 k-points) on 4 vCPUs (Intel Xeon Platinum 8375C)."]}}